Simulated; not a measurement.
{"formula": "CuSeF", "space_group": "P2/m", "property": "plasma frequency and Fermi velocity", "method": {"name": "r²SCAN", "program": "The DFT code and BoltzTraP2 26.3.1", "known_error": "In our tests on 28 metals, its plasma frequencies missed the measured ones by 13% in the median and were mostly too high, most of all in the magnets Fe and FeSn, at 1.7 and 2.6 times the measured."}, "notes": ["BoltzTraP2 interpolated the bands from 4404 irreducible k-points. The sums over the Fermi surface are at 300 K, without spin–orbit coupling, averaged over magnetic domains. The plasma frequency is Drude's, unscreened. All electrons are taken to have one mean free path λ, which isn't calculated. Correlations that make electrons heavier are left out.", "These are the figures of the magnetic order that is given, and can change much with that order.", "The remaining notes are on the crystal's structure and ground state.", "Without a U, r²SCAN can turn an insulating oxide or halide with moments into a metal."], "caution": "The crystal's structure or ground state is in some doubt; see the notes after the results.", "structure": {"cell": {"a": 4.981, "b": 3.397, "c": 5.677, "beta": 104.9}, "sites": [["Cu", "1a", 0, 0, 0], ["Cu", "1h", 0.5, 0.5, 0.5], ["Se", "2m", 0.2024, 0, 0.6503], ["F", "2n", 0.2501, 0.5, 0.1606]], "relaxed_in": "r²SCAN", "starting_structure": "a calculated one from the Open Quantum Materials Database"}, "values": {"plasma_frequency_eV": 2.17, "rms_fermi_velocity_1e5_m_per_s": 2.62, "resistivity_times_mean_free_path_1e-16_ohm_m2": 30.9, "lowest_plasma_frequency_eV": 1.75, "highest_plasma_frequency_eV": 2.38, "resistivity_times_mean_free_path_along_best_axis_1e-16_ohm_m2": 25.3, "resistivity_times_mean_free_path_along_worst_axis_1e-16_ohm_m2": 37.2}, "ground_state": {"method": "r²SCAN", "program": "dft", "energy_above_hull_meV_per_atom": 91, "magnetic_order": "antiferromagnetic", "kind_of_order_is_decided_in_this_method": false}, "notes_on_the_results": {"notes": ["The plasma frequency is 2.38 eV at 3° from [10−1], 2.31 along b and 1.75 at 5° from [101], with a root mean square of 2.17. On their own k-mesh, these sums have 0.41 states per eV and atom at the Fermi level.", "The resistivity times λ is 25.3 × 10⁻¹⁶ Ω m² at 4° from [10−1], 32.5 along b and 37.2 at 12° from [101], with a harmonic mean of 30.9.", "The remaining notes are on the crystal's structure and ground state.", "Another structure of this formula, one from Alexandria in space group C2/m, lies 13 meV per atom below the crystal.", "The magnetic order is undecided, since the lowest states are too close to rank with confidence. DFT often gives a metal weak moments that the real one lacks, so this one's may not be real."]}, "run_times": {"this_property": ["r²SCAN single point with band energies, 17 runs (12 atoms, 480 k-points, spin-polarised): from 37 s (bands at 456 k-points) to 99 s (bands at 551 k-points) on 16 vCPUs (AMD EPYC), summing to 17 min.", "BoltzTraP2, band interpolation and Boltzmann transport, 3 runs (12 atoms, 12 bands): from 4 s (226 irreducible k-points) to 15 s (1,826 irreducible k-points) on 4 vCPUs (Intel Xeon), summing to 24 s.", "BoltzTraP2, band interpolation and Boltzmann transport (12 atoms, 12 bands, 4,404 irreducible k-points): 66 s on 32 vCPUs (AMD EPYC).", "Together these used 5.1 vCPU-hours."]}}